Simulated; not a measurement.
{"formula": "BaSn2IF5", "space_group": "Pmma", "property": "Mössbauer parameters", "of": {"nucleus": "119Sn"}, "method": {"name": "r²SCAN", "program": "dft", "known_error": "In our tests its isomer shifts missed 27 measured ones by 0.12 mm/s on average, and its splittings were typically a quarter off, and too large for tin(II)."}, "notes": ["The parameters are for atoms at rest. Velocities are for the γ ray of 23.87 keV. The splitting has the sign of eQVzz, for the excited level's tabulated quadrupole moment Q of −132 mb (Stone, IAEA, INDC(NDS)-0833, 2021).", "The isomer shift is against CaSnO₃ or SnO₂, from the density at the nucleus by a straight line that is fitted to the measured shifts of 27 sites. How well it ranks similar crystals hasn't been tested.", "Spin–orbit coupling is left out, which can move the gradients at and beside Sn and I. In our tests it moved some heavy elements' by next to nothing, and Bi's in Bi₂Se₃ by over half.", "The remaining notes are on the crystal's structure and ground state.", "The gap of a halide in r²SCAN is typically 25 to 35% too narrow, by our tests.", "With spin–orbit coupling a gap in r²SCAN is usually too narrow, so it needn't be nearer the real one than the gap without."], "values": {"sites": {"Sn": {"isomer_shift_mm_per_s": 3.71, "quadrupole_splitting_mm_per_s": 1.49, "Vzz_1e21_V_per_m2": -18.0, "asymmetry": 0.02, "Vzz_axis": "at 20° to its shortest bond (to F)"}}}, "structure": {"cell": {"a": 9.259, "b": 4.251, "c": 9.384}, "sites": [["Ba", "2e", 0.25, 0, 0.0307], ["Sn", "4j", 0.0386, 0.5, 0.7084], ["I", "2e", 0.25, 0, 0.4233], ["F", "2f", 0.25, 0.5, 0.8372], ["F", "4i", 0.0597, 0, 0.8096], ["F", "4j", 0.0975, 0.5, 0.1159]], "relaxed_in": "r²SCAN", "starting_structure": "a calculated one from the Open Quantum Materials Database"}, "ground_state": {"method": "r²SCAN", "program": "dft", "energy_above_hull_meV_per_atom": 0, "magnetic_order": "none"}, "notes_on_the_results": {"notes": ["By Löwdin's projections, Sn's valence shell holds 1.79 s and 1.18 p electrons, of which the p orbital along the axis of Vzz holds 0.48 electrons, and the two across it 0.35 each on average. These counts move charge from anions to cations, so they compare only between sites with like neighbours, and to about 0.03 electron. In our tests an imbalance of under 0.2 electron followed the gradient poorly. In a few test crystals an s electron was worth about +3.6 mm/s of shift, and a p electron −0.4."]}, "run_times": {"this_property": ["r²SCAN single point with electric field gradients (18 atoms, 108 k-points): 25 s on 4 vCPUs (AMD EPYC).", "r²SCAN single point (18 atoms, 108 k-points): 33 s on 4 vCPUs (AMD EPYC).", "Together these used 3.9 vCPU-minutes."]}}